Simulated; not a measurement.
{"kind": "the pinning of a ferroelectric domain wall by a point defect", "material": "Hf₀.₅Zr₀.₅O₂ (ordered, in planes that alternate along a)", "phase": "the polar orthorhombic phase (Pca2₁), with its long axis a, its polar and spacer layers of oxygen stacked along b, and its polar axis c. Its non-polar parent is taken as the cubic fluorite", "condition": "on its own relaxed lattice", "wall": "head-to-tail 90° wall on (011), a twin that exchanges b and c, by the operation (a,c,b)", "domains": "B is A under the operation (a,c,b) about a cation's site of the cubic fluorite. The tetragonal pattern is the oxygen columns' alternating shift along a.", "route": "As the wall moves, each oxygen stays within its own tetrahedron of cations.", "defect": "Gd in place of Hf, with a charge of −1", "site": "at (0, 0, 0) of the non-polar parent's cell", "method": "Plane-wave PAW DFT at 0 K, with no applied field and no zero-point energy, in our DFT code, whose builds are named with the runs below. The main method is r²SCAN+rVV10, on whose forces the structures were relaxed. The periodic cell has 264 sites and two walls, and is 39 Å long. Its vectors are held at the clean cell's, midway through a step. The defect repeats every 8.9 Å along the wall, one to 75 Å², and every energy is for that area. A uniform background balances its charge, with no correction. Its images make a charged sheet, whose field can attract a wall that is more polarisable than a domain. One wall was put at 4 places, 3.6 Å apart. At each, the defect began on its own site, wherever the switching had carried that, and its diffusion wasn't searched. Deep in a domain the defect lies 12.2 Å or more from either wall. Each time DFT relaxed it, the learned potential PET-MAD then relaxed 11 shaken copies, and DFT tried the lowest other forms that it found, and those from the wall's other places, if any. PET-MAD also relaxed up to 10 starts each time with one nearby oxygen moved by about 1 Å. DFT tried up to three low forms from those, and any like forms from the other places, short of a hop, which lowered none of the structures. A wall's stated distance leaves out any slide or lean of under a fifth of a step. At its lowest place, the host's moves and any empty site count from a clean cell whose wall lies only about there, which can shift them by 0.1 Å or more. A climbing elastic band joins each place to the next. It began on the clean wall's path, and on another too where PET-MAD found a lower one from other orders of the moving rows. The values in r²SCAN, PBEsol, LDA and HSE06 are single points on the main method's structures, stretched to each one's own lattice, which tend to agree better than separate relaxations would. Our DFT code's energies are on a shifted 2×2×1 k-mesh, at a cutoff of 540 eV (510 in HSE06). Its search for lower electronic states was on for each of those points, which were closed shells, without spin. Gd's 4f shell is held in the core, as in a 3+ ion.", "numerical_checks": "For 55 cases in AlN, GaN and ZnO, a cell of 1.5 or 2 times the area, with longer columns, changed 54 bindings by 0.012 eV on average (7% of their mean size, and 0.15 eV at most, though some under 0.04 eV rose by half or more), and one by 0.22 eV, or 46% (GaN's N vacancy with a charge of +3, which took another form in the wider cell). But the barrier through the defect, less the clean wall's, fell in 46 of the 47 that have one, on average by about 100% of its mean size, and in nine enough to change its sign. For three defects in PbTiO₃, at 2.25 times the area, those two changes were 27% and 87%. For six at HfO₂'s Pbca wall, at twice the area, they were 7% and 104%, and for a charged vacancy the second changed sign. At another of HfO₂'s (010) walls three bindings fell by 8 to 38%, most for a charged vacancy that had held the wall partway through a step. So barriers, and such bindings, hold only for the cell that is named. Other walls of fluorites, and the niobates, hadn't been compared so. In 16 cases VASP's bindings on the same structures differed by 4% on average. Three times as many shaken copies changed none of 15 defects in AlN, HfO₂ and PbTiO₃ by over 1 meV, but shakes can miss a lower form altogether. Only fluorites can have had such starts, and the method says if they did. ", "series": ["The head-to-tail 90° wall on (011), a twin that exchanges b and c, by the operation (a,c,b), moving so that each oxygen stays within its own tetrahedron of cations, in Hf₀.₅Zr₀.₅O₂ (ordered, in planes that alternate along a), on its own relaxed lattice, with a defect at (0, 0, 0) of the non-polar parent's cell, in a supercell of 264 sites, changing the defect", "The head-to-tail 90° wall on (011), a twin that exchanges b and c, by the operation (a,c,b), moving so that each oxygen stays within its own tetrahedron of cations, with Gd in place of a cation, with a charge of −1, at (0, 0, 0) of the non-polar parent's cell, in a supercell of 264 sites, changing the crystal"], "lab_check": "No measured wall energy, barrier or binding energy was found for HfO₂ or ZrO₂, so these values are unchecked. Of the first twelve 180° walls calculated in Hf₀.₅Zr₀.₅O₂, the main method's lowest is the one that is locally Pbca, which is the one that has been imaged (PMC8814215). That is a weak test, since earlier calculations agree. A preprint's line scans find more La at two of HfO₂'s walls than in the domains (arXiv:2603.15041), and our mark, set beforehand, was that La paired with a vacancy binds by over 0.05 eV at more than half of the walls. It does so at four of the six that were calculated, one of them by only 0.07 eV, and the other two give no binding, since the vacancy hops. That too is weak, as it tests only a sign, and our rule for telling a hop was settled after those runs.", "doubts": ["Some of these results are doubtful; see the notes after them."], "frame": "The wall lies in the xy plane, with the domain A above it and B below, and a step moves it upwards, so that B grows. From the non-polar parent, A's cations are shifted against its anions towards +x, and B's towards −x, and at a 90° wall both towards +z as well. A row is a line of atoms along x.", "meanings": "The binding energy is how far the lowest of the wall's places lies below the defect deep in the domain that it prefers. It's about zero or negative for a defect that repels the wall. The highest climb is the largest rise from any place to a later one as the wall passes, where steps beyond those calculated are taken to have the clean barrier.", "binding_energy_eV": {"r²SCAN+rVV10": 0.079, "r²SCAN": 0.068, "PBEsol": 0.066, "LDA": 0.08, "HSE06": 0.067}, "energy_deep_in_B_less_that_deep_in_A_eV": {"r²SCAN+rVV10": 0.0, "r²SCAN": -0.001, "PBEsol": -0.001, "LDA": 0.001, "HSE06": -0.002}, "clean_wall's_barrier_eV": {"r²SCAN+rVV10": 0.067, "r²SCAN": 0.054, "PBEsol": 0.068, "LDA": 0.088, "HSE06": 0.041}, "highest_climb_to_pass_the_defect_upwards_and_downwards_eV": {"r²SCAN+rVV10": [0.279, 0.359], "r²SCAN": [0.247, 0.316], "PBEsol": [0.262, 0.329], "LDA": [0.296, 0.376], "HSE06": [0.233, 0.301]}, "agreement": "The methods agree on the sign of the defect's binding energy to the wall, and span 18% of the largest value. The methods agree on the sign of the highest climb to pass the defect, in the harder direction, less the clean wall's barrier, and span 11% of the largest value.", "as_the_wall_passes": {"states": ["defect deep in A", "wall 5.7 Å below the defect", "top of band 1", "wall 2.1 Å above the defect", "top of band 2", "wall 5.1 Å above the defect", "defect deep in B"], "energies_eV": {"r²SCAN+rVV10": [0.0, 0.122, 0.279, -0.065, -0.032, -0.08, 0.0], "r²SCAN": [0.0, 0.107, 0.247, -0.056, -0.04, -0.069, -0.001], "PBEsol": [0.0, 0.101, 0.262, -0.056, -0.022, -0.066, -0.001], "LDA": [0.0, 0.115, 0.296, -0.077, -0.016, -0.08, 0.001], "HSE06": [0.0, 0.103, 0.233, -0.059, -0.055, -0.069, -0.002]}}, "in_r²SCAN+rVV10": {"clean_wall_energy_mJ_per_m2": 290, "single_domain": {"lattice_Å": {"a": 5.251, "b": 5.039, "c": 5.063}, "change_of_polarisation_as_the_wall_passes_by_Berry_phases_µC_per_cm2": 76.5}, "deep_in_A": {"Gd in place of Hf": {"distances_to_the_nearest_counter_ions_Å": [2.17, 2.24, 2.29, 2.32, 2.33, 2.35, 2.37, 3.16], "Bader_charge": 2.2}, "furthest_move_of_a_host_atom": "O, by 0.20 Å"}, "deep_in_B": {"Gd in place of Hf": {"distances_to_the_nearest_counter_ions_Å": [2.17, 2.24, 2.29, 2.32, 2.33, 2.35, 2.37, 3.16], "Bader_charge": 2.2}, "furthest_move_of_a_host_atom": "O, by 0.20 Å"}, "at_the_lowest_of_the_wall's_places": {"Gd in place of Hf": {"distances_to_the_nearest_counter_ions_Å": [2.17, 2.24, 2.31, 2.32, 2.33, 2.36, 2.36, 3.12], "Bader_charge": 2.2}, "furthest_move_of_a_host_atom": "O, by 0.20 Å"}}, "from_the_last_filled_level_to_the_first_empty_one_on_the_k-mesh_deep_in_A_deep_in_B_and_at_the_lowest_place_eV": {"about": "The charged sheet bends the bands across this cell, which can narrow these by 1 eV or more, and in a squat cell its images can widen them. So they're neither the crystal's gap nor a lone defect's level.", "r²SCAN+rVV10": [4.43, 4.43, 4.49], "HSE06": [5.54, 5.53, 5.6], "with_the_walls_and_no_defect": {"r²SCAN+rVV10": 4.63, "HSE06": 5.75}}, "structure_in_r²SCAN+rVV10": {"about": "The atoms within 3.9 Å of the defect at the lowest of the wall's places, in Å from it.", "atoms": ["Gd 0.000 0.000 0.000", "O -1.871 -0.879 -0.656", "O 1.739 -1.399 -0.155", "O -1.288 1.907 -0.162", "O 0.112 1.150 2.012", "O 0.686 0.653 -2.125", "O 1.943 1.344 0.095", "O -0.059 -1.597 1.743", "O 0.083 -1.962 -2.429", "Zr 1.790 2.376 -1.775", "Hf 3.470 -0.239 -0.096", "Zr -1.769 2.406 1.828", "Hf -0.117 -0.253 3.527", "Zr 1.668 2.646 1.725", "O -3.120 0.660 1.622", "Zr 1.725 -2.629 1.732", "O -1.172 -3.407 -0.175", "Zr -1.933 -2.550 -1.889", "Hf -0.108 -0.261 -3.709", "Hf -3.729 -0.263 -0.090", "Zr -1.781 -2.842 1.807", "Zr -1.906 2.708 -1.887", "Zr 1.793 -2.873 -1.748", "O 1.891 -0.928 3.272"]}, "notes_on_the_results": {"doubts": ["The potential steps by 0.17 V at the wall, and the periodic cell distorts that, which can move this charged defect's energies by about 0.08 eV.", "At 1 of its places the flat wall was no minimum, and all or part of it moved with no barrier.", "The lowest place is at an end of the range, so a deeper one may lie beyond it."]}, "run_times": ["r²SCAN+rVV10 relaxation of the unit cell in our DFT code, with starts or steps proposed by the learned potential PET-MAD, and its Berry phases (12 atoms): 67 s on 8 vCPUs (AMD EPYC).", "r²SCAN+rVV10 relaxations and elastic bands of a clean wall in our DFT code, with starts or steps proposed by the learned potential PET-MAD and a rough term for long-range fields (132 atoms): 2,234 s on 16 vCPUs (AMD EPYC).", "r²SCAN+rVV10 single points in our DFT code, with a search for lower electronic states, 3 runs (132 to 264 atoms): 2,261 to 3,320 s each on 16 vCPUs (AMD EPYC, Intel Xeon).", "r²SCAN+rVV10 relaxations and elastic bands of the clean wall in the defect's cell, in our DFT code, with starts or steps proposed by the learned potential PET-MAD (264 atoms): 5,645 s on 32 vCPUs (Intel Xeon).", "r²SCAN+rVV10 relaxations of the defect with the wall at one place, in our DFT code, with starts or steps proposed by the learned potential PET-MAD, 6 runs (264 atoms): 374 to 1,432 s each on 16 vCPUs (AMD EPYC, Intel Xeon).", "r²SCAN+rVV10 relaxations in our DFT code, where the defect's forms at the wall's places differed, from each other's (264 atoms): 3,538 s on 16 vCPUs (Intel Xeon).", "a search by the learned potential PET-MAD for forms of the defect with one anion moved far, and r²SCAN+rVV10 relaxations in our DFT code of any low ones, 6 runs: 94 to 212 s each on 16 vCPUs (AMD EPYC, Intel Xeon).", "r²SCAN+rVV10 elastic bands of one step of the wall, in our DFT code, with starts or steps proposed by the learned potential PET-MAD, 2 runs (264 atoms): 5,168 to 8,195 s each on 16 vCPUs (Intel Xeon).", "r²SCAN relaxation of the unit cell in our DFT code, with starts or steps proposed by the learned potential PET-MAD, and its Berry phases (12 atoms): 382 s on 8 vCPUs (Intel Xeon).", "r²SCAN single points in our DFT code, with a search for lower electronic states, 2 runs (264 atoms): 1,920 to 4,160 s each on 16 vCPUs (AMD EPYC, Intel Xeon).", "PBEsol relaxation of the unit cell in our DFT code, with starts or steps proposed by the learned potential PET-MAD, and its Berry phases (12 atoms): 91 s on 8 vCPUs (AMD EPYC).", "PBEsol single points in our DFT code, with a search for lower electronic states, 2 runs (264 atoms): 416 to 3,383 s each on 16 vCPUs (AMD EPYC, Intel Xeon).", "LDA relaxation of the unit cell in our DFT code, with starts or steps proposed by the learned potential PET-MAD, and its Berry phases (12 atoms): 161 s on 8 vCPUs (Intel Xeon).", "LDA single points in our DFT code, with a search for lower electronic states, 2 runs (264 atoms): 632 to 2,099 s each on 16 vCPUs (AMD EPYC).", "HSE06 relaxation of the unit cell in our DFT code, with starts or steps proposed by the learned potential PET-MAD (12 atoms): 289 s on 8 vCPUs (Intel Xeon).", "HSE06 single points in our DFT code, with a search for lower electronic states (264 atoms): 8,632 s on 32 vCPUs (Intel Xeon).", "HSE06 single points in our DFT code, with a search for lower electronic states (264 atoms): 298 s on one H100."]}